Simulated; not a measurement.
{"formula": "MgTiO3", "space_group": "R-3", "property": "the elastic constants, and the bulk, shear and Young's moduli", "method": {"name": "small strains, starting from the crystal as relaxed in SCAN", "program": "VASP 6.6.1", "run_in": "SCAN", "as_run": ["VASP strained the relaxed crystal, in SCAN."], "in_general": "The cell is strained slightly along each independent direction, its atoms are relaxed, and the elastic constants are read from the stresses, in the ground state's own method and magnetic order. The moduli are Hill's means for a dense polycrystal at 0 K. They say how a perfect crystal gives at first, and nothing of when it yields or breaks. Our DFT code, VASP or ABINIT gives the forces and stresses, and our own scripts fit the constants to them. Outside our DFT code they also relax the atoms, and they correct VASP's stress for its cutoff."}, "notes": ["VASP strained the relaxed crystal, in SCAN."], "structure": {"cell": {"a": 5.04, "c": 13.829}, "sites": [["Mg", "6c", 0, 0, 0.1456], ["Ti", "6c", 0, 0, 0.3561], ["O", "18f", 0.018, 0.3715, 0.9199]], "relaxed_in": "SCAN", "starting_structure": "a measured one from the Crystallography Open Database"}, "values": {"bulk_modulus_in_GPa": 183, "shear_modulus_in_GPa": 97, "Young's_modulus_in_GPa": 248}, "notes_on_the_results": {"notes": ["Elastic constants in GPa (atoms relaxed under strains of about 1%, x along a and y in the plane of a and b): C₁₁ = 351, C₁₂ = 148, C₁₃ = 94.8, C₃₃ = 288, C₄₄ = 88.3, C₁₄ = 15.5, C₁₅ = 5.1.", "A polycrystal, by Hill's mean: bulk modulus 183 GPa, shear modulus 97.3 GPa, Young's modulus 248 GPa, Poisson's ratio 0.27."]}, "run_times": {"this_calculation": ["The learned potential PET-OMat, finite-difference Hessian to precondition DFT's relaxation, 4 runs (10 atoms): 12 to 14 s each on 4 vCPUs (Intel Xeon), summing to 51 s.", "VASP, SCAN relaxation in a fixed cell for the elastic constants, 4 runs (10 atoms, 6×6×6 k-mesh, 3 steps): 5.3 to 6.2 min each on 16 vCPUs, summing to 22 min.", "Together these used 6.0 vCPU-hours."]}}